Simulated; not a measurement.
{"material": "amorphous SiO₂/largely crystalline HfO₂ with an oxide layer of 50% Ho and 50% Lu", "family": "dipole layers between amorphous silica and largely crystalline hafnia", "design": {"dopant": "Lu", "codopant": "Ho", "share": 50}, "added_cations_1e14_per_cm2": {"Ho": 3.63, "Lu": 3.63}, "method": "Learned potentials made this structure. NEP89 quenched the two films, and PET-MAD relaxed them, and then, with every mass set to 25 u, melted the middle of the stack at 5000 K, held it at 3200 K for 4.5 ps, cooled it to 1400 K in 9 ps and then to 100 K, and relaxed it. r²SCAN in our DFT code at 500 eV (PAW, Γ point, dipole correction) then relaxed it for up to 12 steps, towards 0.12 eV/Å. Atoms tagged 0 stayed where the potentials put them, and those tagged 2 moved as one body. The undoped stacks' and crystalline oxides' values were calculated beforehand in our DFT code, with the same PAW files. A threshold shift is the vacuum step of a blank, which is the same stack with a layer of HfO₂, less this stack's. The learned potential is poor for open 4f shells, so it melted Y in place of Ho, and only the DFT relaxation tells the two apart. There Ho is trivalent, with its 4f electrons held in the core, so their levels are left out of the gap.", "check_against_measurements": "This method missed its check: for six elements, differences between mean shifts were 0.32 V off, where 0.25 was allowed and predicting no change gives 0.44. That supports a large change's direction, and not its size. The other quantities are unchecked. No measured shift was compared for Ho. No measured shift was compared for Lu.", "limits": "There is no silicon channel, gate metal or fixed charge, and the layer was put at the interface by hand. The potentials have no explicit long-range electrostatics. PET-MAD's energies favour large dipoles more than r²SCAN's do, so it probably exaggerates differences between layers. The slab's free faces can set its gap. The melt's height is fixed by an assumed volume for each oxide, which the added thickness mostly repeats.", "note": "This is one small glass. Its step scatters from glass to glass by 0.6 to 1.2 V, depending on the layer, so only the mean of many is a prediction. A state's shares are as our DFT code divides it among the atoms, and another division would give other shares.", "caution": "Some of these results are doubtful; see the notes after them.", "zero_of_the_shifts": "The blank only adds HfO₂ to HfO₂, which should shift nothing, yet its vacuum step lies 0.26 ± 0.05 V from that of the stack with no layer, for an unknown cause. So the zero of these shifts is unsure by about that much, and those from the blank were mostly more negative than the measured ones. This layer's mean shift is negative from the blank and positive from the stack with no layer, so the calculation doesn't show which way it moves a threshold.", "threshold_shift_of_all_cells_V": {"mean": -0.219, "standard_error": 0.072, "cells": 128, "mean_from_the_stack_with_no_layer": 0.046}, "r2SCAN": {"vacuum_step_hafnia_less_silica_eV": -0.273, "slab_gap_eV": 3.737, "highest_filled_state_shares": {"Si": 0.0, "O": 0.95, "Hf": 0.04, "Ho": 0.0, "Lu": 0.0}, "lowest_empty_state_shares": {"Si": 0.06, "O": 0.58, "Hf": 0.22, "Ho": 0.1, "Lu": 0.04}, "threshold_shift_V": -1.236, "largest_force_left_eV_per_angstrom": 0.085, "dopants": {"Ho": {"effective_coordination_number": 4.42, "oxygen_bond_angstrom": 2.231, "share_of_its_oxygens_on_Si": 0.5, "share_of_its_oxygens_on_Hf": 0.64}, "Lu": {"effective_coordination_number": 5.53, "oxygen_bond_angstrom": 2.22, "share_of_its_oxygens_on_Si": 0.27, "share_of_its_oxygens_on_Hf": 0.77}}, "Si_O_Si_bridges": 42, "oxygens_on_one_Si": 13, "O_O_bonds": 0}, "structure_from_the_learned_potentials": {"cell_angstrom": [10.5, 10.5, 29.0], "elements": "Si O O O O O O Si O Si O O Si O Si Si O O O O O O O Si O Si Si Si O Si O O Si O Si O O O Si Si O O O O O O Si Si O O O O O O Si Si O O O O O Si Si O O O O Si O Si O Si O Hf Hf O Hf Hf Hf O O Hf Hf O O Hf Hf O Hf O O O O O O O Hf O Hf Hf O O O Hf O O O O O O Hf O O Hf O O O Hf O O O Hf O O O Hf O Hf O O O O O O O Hf Hf O Hf Hf O O O O O O Ho O Ho O Lu O Ho Lu O O O O O O Lu O Ho Lu", "tags": "00010101010100010110011010101001110000010110100111100011001011001011111012222121222122121121212221111221221122111111122222211221112121211221211111111111111111111111", "positions_angstrom": [[4.192, 7.309, 6.194], [10.113, 2.678, 6.87], [5.676, 0.878, 5.072], [4.736, 4.35, 11.917], [7.445, 2.252, 6.578], [3.522, 7.255, 14.78], [2.158, 2.069, 6.349], [4.524, 7.584, 13.486], [2.629, 6.923, 5.967], [1.599, 2.049, 12.384], [1.363, 6.406, 8.295], [2.402, 5.177, 10.546], [7.486, 5.762, 8.529], [6.693, 7.176, 8.416], [5.198, 10.013, 5.891], [8.752, 0.265, 9.703], [8.448, 8.192, 6.328], [7.571, 5.339, 10.09], [0.424, 8.659, 12.198], [10.499, 6.681, 5.927], [5.989, 3.708, 5.204], [3.873, 2.751, 10.175], [2.507, 7.655, 10.328], [3.377, 1.341, 7.144], [2.39, 10.037, 10.88], [1.363, 6.176, 6.667], [0.846, 10.04, 11.464], [5.959, 2.256, 5.955], [7.82, 0.574, 10.986], [1.162, 3.162, 7.03], [6.44, 9.789, 6.913], [8.123, 4.889, 14.412], [1.537, 6.433, 9.882], [10.238, 10.405, 10.326], [8.837, 1.728, 7.175], [5.156, 6.067, 5.835], [8.263, 9.516, 8.731], [6.666, 4.734, 7.575], [5.213, 7.354, 9.032], [10.244, 7.177, 12.052], [4.788, 8.552, 5.288], [5.763, 1.956, 12.005], [4.828, 6.11, 10.034], [4.737, 2.256, 7.055], [8.246, 2.48, 12.899], [1.644, 3.34, 8.586], [6.424, 5.077, 5.981], [7.272, 1.302, 12.334], [2.504, 7.998, 17.561], [4.834, 1.801, 15.36], [3.396, 10.05, 15.772], [8.926, 6.031, 7.845], [8.643, 1.626, 8.783], [3.774, 10.405, 6.561], [4.426, 2.763, 11.682], [7.997, 7.871, 17.938], [4.245, 7.67, 7.792], [7.83, 5.786, 5.48], [4.85, 8.667, 10.035], [1.404, 4.589, 6.344], [3.542, 6.513, 12.499], [3.478, 8.817, 10.915], [8.938, 6.659, 6.335], [8.978, 0.225, 6.563], [0.982, 0.579, 12.74], [2.813, 1.052, 8.642], [0.067, 6.649, 10.534], [2.428, 2.327, 9.556], [1.422, 2.125, 10.782], [3.841, 5.573, 11.22], [7.532, 7.245, 16.424], [8.029, 9.513, 7.12], [3.942, 6.745, 19.492], [9.573, 1.428, 23.501], [4.325, 9.262, 22.4], [0.826, 7.823, 23.924], [6.074, 1.427, 23.502], [1.791, 6.064, 14.46], [9.573, 6.678, 23.5], [0.434, 4.666, 15.457], [2.575, 8.145, 22.108], [7.823, 9.265, 22.403], [2.575, 6.675, 23.497], [4.522, 4.317, 20.187], [0.821, 5.382, 23.867], [0.824, 4.011, 22.398], [8.46, 1.11, 16.921], [7.819, 5.384, 23.873], [0.652, 3.138, 16.988], [0.788, 9.312, 20.221], [7.825, 2.577, 23.927], [10.255, 1.264, 17.858], [6.074, 2.897, 22.112], [5.413, 9.984, 17.607], [7.825, 7.826, 23.928], [4.324, 7.823, 23.926], [7.823, 4.014, 22.401], [2.066, 4.661, 17.725], [5.723, 6.045, 19.874], [7.23, 4.982, 16.35], [7.819, 9.47, 20.378], [2.574, 2.895, 22.106], [4.322, 2.574, 23.926], [3.981, 0.995, 17.53], [7.819, 0.135, 23.876], [9.562, 0.176, 21.916], [8.356, 10.283, 15.492], [5.055, 1.355, 19.371], [0.827, 2.573, 23.925], [2.57, 0.171, 21.915], [2.547, 5.08, 19.687], [6.574, 7.788, 18.828], [1.332, 6.683, 19.487], [4.028, 3.527, 15.85], [0.763, 3.182, 13.083], [9.852, 4.417, 17.822], [9.701, 2.341, 15.647], [0.825, 9.261, 22.399], [9.573, 8.149, 22.112], [6.069, 0.174, 21.916], [0.821, 0.132, 23.868], [4.324, 4.012, 22.399], [2.571, 5.42, 21.914], [5.432, 8.746, 14.631], [6.384, 5.12, 18.254], [6.074, 6.675, 23.5], [6.068, 5.424, 21.914], [6.317, 2.957, 18.906], [7.647, 4.061, 20.227], [0.875, 4.083, 20.274], [4.325, 0.132, 23.871], [0.487, 6.1, 12.991], [6.075, 8.148, 22.112], [8.72, 9.347, 17.903], [9.562, 5.424, 21.915], [9.62, 3.554, 14.138], [6.073, 10.111, 19.607], [9.574, 2.899, 22.112], [2.574, 1.426, 23.499], [2.523, 8.555, 19.546], [4.324, 5.381, 23.87], [2.395, 2.158, 16.577], [7.364, 2.996, 17.014], [2.524, 10.384, 18.355], [7.563, 1.194, 18.859], [2.905, 4.47, 14.565], [4.565, 8.192, 16.629], [0.847, 7.488, 15.66], [7.604, 8.692, 14.288], [8.687, 7.268, 12.498], [4.668, 0.207, 14.041], [4.346, 9.23, 20.264], [7.263, 5.526, 12.216], [9.495, 5.079, 19.786], [9.122, 6.844, 18.523], [6.79, 0.095, 13.307], [4.62, 3.037, 17.72], [4.006, 8.929, 12.512], [3.264, 2.065, 12.664], [5.488, 4.93, 15.638], [0.58, 6.332, 17.447], [5.99, 6.976, 13.059], [1.471, 9.61, 16.493], [9.556, 10.46, 19.698]]}, "structure_after_r2SCAN": {"cell_angstrom": [10.5, 10.5, 29.0], "elements": "Si O O O O O O Si O Si O O Si O Si Si O O O O O O O Si O Si Si Si O Si O O Si O Si O O O Si Si O O O O O O Si Si O O O O O O Si Si O O O O O Si Si O O O O Si O Si O Si O Hf Hf O Hf Hf Hf O O Hf Hf O O Hf Hf O Hf O O O O O O O Hf O Hf Hf O O O Hf O O O O O O Hf O O Hf O O O Hf O O O Hf O O O Hf O Hf O O O O O O O Hf Hf O Hf Hf O O O O O O Ho O Ho O Lu O Ho Lu O O O O O O Lu O Ho Lu", "tags": "00010101010100010110011010101001110000010110100111100011001011001011111012222121222122121121212221111221221122111111122222211221112121211221211111111111111111111111", "positions_angstrom": [[4.192, 7.309, 6.194], [10.113, 2.678, 6.87], [5.676, 0.878, 5.072], [4.671, 4.378, 11.9], [7.445, 2.252, 6.578], [3.569, 7.188, 14.704], [2.158, 2.069, 6.349], [4.51, 7.61, 13.417], [2.629, 6.923, 5.967], [1.679, 1.97, 12.332], [1.363, 6.406, 8.295], [2.342, 5.168, 10.524], [7.486, 5.762, 8.529], [6.693, 7.176, 8.416], [5.198, 10.013, 5.891], [8.757, 0.257, 9.695], [8.448, 8.192, 6.328], [7.581, 5.3, 10.059], [0.417, 8.598, 12.158], [10.499, 6.681, 5.927], [5.989, 3.708, 5.204], [3.88, 2.803, 10.112], [2.507, 7.635, 10.27], [3.377, 1.341, 7.144], [2.353, 10.008, 10.785], [1.363, 6.176, 6.667], [0.841, 9.989, 11.435], [5.959, 2.256, 5.955], [7.806, 0.501, 10.96], [1.162, 3.162, 7.03], [6.44, 9.789, 6.913], [8.096, 4.882, 14.154], [1.5, 6.435, 9.871], [10.236, 10.389, 10.312], [8.837, 1.728, 7.175], [5.156, 6.067, 5.835], [8.263, 9.516, 8.731], [6.666, 4.734, 7.575], [5.213, 7.354, 9.032], [10.146, 7.157, 11.963], [4.788, 8.552, 5.288], [5.886, 2.112, 11.812], [4.797, 6.106, 10.012], [4.737, 2.256, 7.055], [8.335, 2.457, 12.761], [1.644, 3.34, 8.586], [6.424, 5.077, 5.981], [7.287, 1.33, 12.261], [2.431, 7.929, 17.291], [4.762, 1.846, 15.224], [3.381, 9.997, 15.576], [8.926, 6.031, 7.845], [8.643, 1.626, 8.783], [3.774, 10.405, 6.561], [4.474, 2.789, 11.604], [8.049, 7.799, 17.523], [4.245, 7.67, 7.792], [7.83, 5.786, 5.48], [4.848, 8.673, 10.007], [1.404, 4.589, 6.344], [3.406, 6.524, 12.45], [3.452, 8.813, 10.85], [8.938, 6.659, 6.335], [8.978, 0.225, 6.563], [1.049, 0.515, 12.714], [2.813, 1.052, 8.642], [0.01, 6.698, 10.435], [2.438, 2.332, 9.539], [1.442, 2.065, 10.745], [3.783, 5.58, 11.185], [7.545, 7.228, 16.02], [8.029, 9.513, 7.12], [4.01, 6.636, 18.995], [9.696, 1.265, 23.132], [4.448, 9.099, 22.032], [0.949, 7.66, 23.556], [6.196, 1.264, 23.133], [1.843, 6.061, 14.141], [9.696, 6.515, 23.131], [0.451, 4.715, 15.231], [2.698, 7.982, 21.739], [7.945, 9.102, 22.035], [2.697, 6.511, 23.128], [4.617, 4.27, 19.869], [0.943, 5.219, 23.498], [0.947, 3.848, 22.03], [8.562, 1.026, 16.546], [7.942, 5.221, 23.505], [0.705, 3.023, 16.661], [0.845, 9.15, 19.863], [7.948, 2.414, 23.559], [10.41, 1.029, 17.4], [6.197, 2.734, 21.743], [5.521, 9.961, 17.244], [7.948, 7.663, 23.559], [4.446, 7.66, 23.557], [7.945, 3.851, 22.033], [2.286, 4.565, 17.279], [5.773, 5.988, 19.55], [7.234, 4.922, 16.078], [7.946, 9.301, 20.007], [2.697, 2.732, 21.738], [4.444, 2.41, 23.557], [4.079, 0.958, 17.301], [7.942, -0.028, 23.507], [9.685, 0.012, 21.548], [8.516, 10.23, 15.114], [5.228, 1.245, 19.104], [0.949, 2.41, 23.556], [2.692, 0.007, 21.546], [2.642, 4.937, 19.313], [6.623, 7.729, 18.414], [1.36, 6.484, 19.164], [3.934, 3.59, 15.788], [0.906, 3.151, 13.003], [10.012, 4.242, 17.588], [9.747, 2.357, 15.333], [0.947, 9.098, 22.031], [9.695, 7.986, 21.744], [6.192, 0.011, 21.547], [0.943, -0.031, 23.5], [4.446, 3.849, 22.03], [2.693, 5.257, 21.546], [5.419, 8.715, 14.476], [6.534, 5.052, 18.007], [6.197, 6.512, 23.132], [6.191, 5.26, 21.545], [6.491, 2.848, 18.615], [7.837, 3.901, 19.881], [1.009, 3.922, 19.899], [4.447, -0.031, 23.503], [0.298, 5.962, 12.836], [6.198, 7.985, 21.744], [8.786, 9.258, 17.521], [9.684, 5.261, 21.546], [9.701, 3.656, 13.887], [6.2, 9.978, 19.253], [9.696, 2.736, 21.744], [2.697, 1.262, 23.13], [2.601, 8.442, 19.258], [4.446, 5.218, 23.502], [2.437, 2.032, 16.414], [7.435, 2.926, 16.691], [2.67, 10.264, 18.14], [7.728, 1.084, 18.515], [2.896, 4.444, 14.366], [4.54, 8.147, 16.482], [0.909, 7.489, 15.318], [7.569, 8.663, 14.075], [8.586, 7.31, 12.358], [4.606, 0.226, 13.947], [4.495, 9.049, 19.896], [7.189, 5.512, 12.144], [9.645, 5.065, 19.442], [9.173, 6.721, 18.023], [6.698, 0.172, 13.228], [4.708, 2.989, 17.558], [3.937, 8.919, 12.442], [3.36, 1.965, 12.552], [5.463, 4.911, 15.464], [0.692, 6.264, 17.053], [5.894, 6.965, 12.847], [1.464, 9.632, 16.337], [9.638, 10.353, 19.337]]}, "notes_on_the_results": {"known_limit": "Where our DFT code holds a lanthanide's 4f shell in the core, it uses pslibrary's PAW files with an added f projector. That projector was set by agreement with VASP, so a repeat in VASP isn't wholly independent. "}, "run_times": ["melt and quench of 2 cells with the learned potential PET-MAD, 64 runs (164 atoms): 3,390 to 8,119 s each on 4 vCPUs (AMD EPYC).", "r²SCAN relaxation in our DFT code, 128 runs (164 atoms): 139 to 1,400 s each on 16 vCPUs (AMD EPYC, Intel Xeon).", "HSE06 single point in our DFT code, 4 runs (164 atoms): 642 to 1,086 s each on 16 vCPUs (AMD EPYC, Intel Xeon)."]}